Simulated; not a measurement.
{"material": "amorphous SiO₂/largely crystalline HfO₂ with an oxide layer of 75% Ti and 25% Ge", "family": "dipole layers between amorphous silica and largely crystalline hafnia", "design": {"dopant": "Ti", "codopant": "Ge", "share": 25}, "added_cations_1e14_per_cm2": {"Ge": 1.81, "Ti": 5.44}, "method": "Learned potentials made this structure. NEP89 quenched the two films, and PET-MAD relaxed them, and then, with every mass set to 25 u, melted the middle of the stack at 5000 K, held it at 3200 K for 4.5 ps, cooled it to 1400 K in 9 ps and then to 100 K, and relaxed it. r²SCAN at 500 eV (PAW, Γ point, dipole correction) then relaxed it for up to 12 steps, towards 0.12 eV/Å. Atoms tagged 0 stayed where the potentials put them, and those tagged 2 moved as one body. The undoped stacks' and crystalline oxides' values were calculated beforehand in the DFT code, with the same PAW files. A threshold shift is the vacuum step of a blank, which is the same stack with a layer of HfO₂, less this stack's.", "check_against_measurements": "This method missed its check: for six elements, differences between mean shifts were 0.32 V off, where 0.25 was allowed and predicting no change gives 0.44. That supports a large change's direction, and not its size. The other quantities are unchecked. No measured shift was compared for Ge. Measured with Ti alone, in other stacks: about +0.25 V for 1 nm of its oxide (Maeng et al., Applied Physics Letters 96, 082905, 2010).", "limits": "There is no silicon channel, gate metal or fixed charge, and the layer was put at the interface by hand. The potentials have no explicit long-range electrostatics. PET-MAD's energies favour large dipoles more than r²SCAN's do, so it probably exaggerates differences between layers. The slab's free faces can set its gap. The melt's height is fixed by an assumed volume for each oxide, which the added thickness mostly repeats.", "note": "This is one small glass. Its step scatters from glass to glass by 0.6 to 1.2 V, depending on the layer, so only the mean of many is a prediction. A state's shares are as the DFT code divides it among the atoms, and another division would give other shares.", "zero_of_the_shifts": "The blank only adds HfO₂ to HfO₂, which should shift nothing, yet its vacuum step lies 0.26 ± 0.05 V from that of the stack with no layer, for an unknown cause. So the zero of these shifts is unsure by about that much, and those from the blank were mostly more negative than the measured ones. This layer's mean shift is negative from the blank and positive from the stack with no layer, so the calculation doesn't show which way it moves a threshold.", "threshold_shift_of_all_cells_V": {"mean": -0.078, "standard_error": 0.054, "cells": 124, "mean_from_the_stack_with_no_layer": 0.187}, "r2SCAN": {"vacuum_step_hafnia_less_silica_eV": -1.015, "slab_gap_eV": 2.511, "highest_filled_state_shares": {"O": 0.96, "Si": 0.0, "Hf": 0.03, "Ge": 0.0, "Ti": 0.01}, "lowest_empty_state_shares": {"O": 0.18, "Si": 0.01, "Hf": 0.0, "Ge": 0.02, "Ti": 0.79}, "threshold_shift_V": -0.529, "largest_force_left_eV_per_angstrom": 0.094, "dopants": {"Ge": {"effective_coordination_number": 4.35, "oxygen_bond_angstrom": 1.791, "share_of_its_oxygens_on_Si": 0.11, "share_of_its_oxygens_on_Hf": 0.78}, "Ti": {"effective_coordination_number": 4.35, "oxygen_bond_angstrom": 1.878, "share_of_its_oxygens_on_Si": 0.35, "share_of_its_oxygens_on_Hf": 0.65}}, "Si_O_Si_bridges": 41, "oxygens_on_one_Si": 14, "O_O_bonds": 0}, "structure_from_the_learned_potentials": {"cell_angstrom": [10.5, 10.5, 29.0], "elements": "O Si Si Si O O O Si O O O O O O O Si O O Si Si O O Si O O Si O O Si O Si O Si O Si O O O Si O O O O O Si Si O O O Si O O O O Si O O Si O O O O O Si O Si O Si Si Si O O O O O Hf O Hf O O Hf Hf Hf Hf Hf O O O Hf O O O O Hf O Hf O O O O O O O O O O O O O Hf O Hf Hf O Hf Hf O O O O Hf Hf O O O Hf O O Hf O Hf Hf Hf O O O Hf O O O O Hf O O Ge O Ti O O O O O O O O O Ti Ti O O O Ti O O O Ti Ge Ti", "tags": "111010100110101011000100100011101000011111101111011010101000010100111010111121111111212121222221221212221222122122211111211122211122221122122121111111111111111111111111", "positions_angstrom": [[9.562, 4.234, 12.722], [6.712, 9.999, 10.222], [1.826, 8.171, 11.588], [6.634, 8.382, 7.446], [3.808, 10.007, 13.21], [3.826, 2.789, 8.761], [7.039, 1.098, 9.988], [9.465, 2.589, 8.214], [0.504, 2.255, 7.75], [7.667, 1.167, 15.218], [0.473, 7.92, 10.741], [0.215, 10.23, 7.707], [7.844, 9.482, 11.304], [9.564, 5.928, 6.026], [5.25, 9.91, 10.902], [0.152, 10.073, 6.072], [1.139, 1.857, 12.355], [7.681, 3.713, 10.879], [8.408, 1.641, 5.777], [4.251, 2.934, 7.221], [5.741, 6.997, 7.448], [7.594, 6.072, 13.087], [5.97, 5.375, 7.369], [7.142, 5.053, 6.305], [5.997, 5.852, 11.1], [5.689, 0.572, 6.039], [8.088, 7.968, 6.903], [10.138, 7.206, 8.337], [1.246, 0.596, 11.302], [2.763, 6.847, 11.174], [6.351, 4.473, 10.362], [8.391, 1.663, 7.412], [3.861, 2.84, 10.373], [6.766, 9.087, 8.888], [2.854, 0.858, 6.085], [1.548, 0.157, 5.412], [4.211, 0.313, 5.369], [1.504, 1.215, 9.849], [10.346, 6.696, 9.885], [5.204, 3.82, 16.202], [5.315, 3.34, 10.77], [1.826, 8.038, 13.218], [2.876, 4.031, 10.806], [4.683, 4.481, 6.922], [9.062, 5.788, 12.464], [6.026, 6.117, 12.692], [5.246, 4.954, 13.509], [9.375, 2.251, 9.771], [3.076, 2.492, 6.16], [8.064, 2.155, 10.713], [0.912, 5.466, 9.974], [6.43, 4.784, 8.804], [9.11, 6.209, 10.869], [9.149, 4.119, 7.817], [10.17, 4.217, 16.488], [2.651, 0.53, 7.695], [5.335, 7.531, 13.027], [9.586, 7.378, 6.803], [9.504, 0.503, 5.378], [8.792, 3.213, 5.378], [6.974, 1.133, 5.188], [3.738, 1.501, 11.32], [6.045, 9.573, 6.533], [4.632, 0.347, 12.093], [5.433, 1.809, 7.075], [8.686, 4.574, 6.323], [10.29, 10.397, 11.186], [8.952, 10.404, 12.037], [2.047, 5.345, 11.146], [1.196, 0.878, 8.329], [5.876, 0.849, 13.036], [10.424, 8.464, 5.906], [8.041, 10.352, 19.587], [4.934, 7.829, 20.119], [1.408, 2.574, 20.111], [4.696, 6.474, 18.004], [10.182, 1.263, 21.997], [1.488, 6.664, 18.197], [1.53, 5.166, 19.484], [5.389, 6.504, 15.902], [3.217, 3.834, 19.702], [10.124, 3.605, 19.683], [9.981, 9.305, 19.642], [6.63, 8.913, 19.667], [6.682, 5.042, 23.385], [6.871, 2.395, 17.912], [4.933, 8.994, 23.75], [4.498, 5.254, 19.464], [4.933, 7.626, 22.279], [2.703, 0.333, 18.966], [3.177, 3.792, 21.799], [6.681, 6.51, 21.991], [10.185, 3.792, 21.802], [10.181, 5.041, 23.388], [3.18, 1.263, 21.994], [6.653, 1.562, 19.647], [4.929, 3.745, 23.75], [1.434, 8.991, 23.751], [9.94, 6.815, 13.437], [10.181, 6.511, 21.995], [9.888, 9.936, 15.997], [1.434, 3.744, 23.762], [1.431, 0.934, 23.812], [8.431, 0.937, 23.811], [6.819, 5.377, 17.941], [8.428, 6.189, 23.809], [6.689, 3.79, 21.802], [4.933, 0.935, 23.804], [0.711, 7.392, 15.608], [4.932, 2.376, 22.278], [6.689, 9.039, 21.796], [9.431, 8.25, 15.023], [1.431, 7.626, 22.276], [1.43, 6.188, 23.809], [8.432, 7.628, 22.277], [3.551, 2.262, 16.174], [8.503, 2.47, 20.175], [10.175, 7.927, 18.205], [0.111, 3.107, 17.636], [1.456, 8.193, 20.035], [10.182, 10.288, 23.382], [3.884, 8.245, 14.083], [4.93, 2.521, 20.198], [9.344, 9.968, 13.556], [3.183, 6.512, 21.995], [6.684, 10.291, 23.381], [10.184, 9.04, 21.795], [5.353, 10.416, 19.498], [8.588, 6.541, 18.255], [8.368, 7.779, 20.02], [1.431, 2.379, 22.286], [8.434, 2.38, 22.284], [3.181, 10.287, 23.381], [8.437, 3.746, 23.76], [0.089, 0.41, 18.763], [9.08, 5.213, 19.553], [3.18, 5.04, 23.386], [6.685, 1.262, 21.991], [8.228, 7.102, 16.163], [4.933, 6.188, 23.812], [8.435, 8.994, 23.752], [3.336, 9.192, 19.701], [3.181, 9.039, 21.794], [8.587, 4.021, 16.164], [6.513, 7.889, 15.986], [10.317, 5.629, 17.306], [6.154, 0.206, 14.76], [0.544, 4.531, 15.085], [5.065, 9.024, 15.503], [3.032, 5.684, 17.164], [3.06, 2.832, 17.996], [2.196, 9.734, 11.306], [6.474, 8.012, 17.817], [8.475, 1.464, 12.119], [3.227, 7.945, 18.135], [1.938, 1.15, 16.439], [6.914, 3.869, 16.946], [0.475, 3.302, 13.398], [3.096, 3.565, 14.733], [3.058, 6.394, 14.567], [7.385, 9.023, 14.908], [1.22, 6.31, 14.289], [10.244, 2.132, 14.623], [5.044, 1.061, 15.81], [1.472, 5.04, 12.658], [4.245, 4.953, 15.021], [9.322, 0.718, 14.988], [1.507, 1.42, 18.191]]}, "structure_after_r2SCAN": {"cell_angstrom": [10.5, 10.5, 29.0], "elements": "O Si Si Si O O O Si O O O O O O O Si O O Si Si O O Si O O Si O O Si O Si O Si O Si O O O Si O O O O O Si Si O O O Si O O O O Si O O Si O O O O O Si O Si O Si Si Si O O O O O Hf O Hf O O Hf Hf Hf Hf Hf O O O Hf O O O O Hf O Hf O O O O O O O O O O O O O Hf O Hf Hf O Hf Hf O O O O Hf Hf O O O Hf O O Hf O Hf Hf Hf O O O Hf O O O O Hf O O Ge O Ti O O O O O O O O O Ti Ti O O O Ti O O O Ti Ge Ti", "tags": "111010100110101011000100100011101000011111101111011010101000010100111010111121111111212121222221221212221222122122211111211122211122221122122121111111111111111111111111", "positions_angstrom": [[9.48, 4.252, 12.697], [6.681, 10.016, 10.208], [1.755, 8.17, 11.568], [6.634, 8.382, 7.446], [3.786, 10.018, 13.175], [3.826, 2.789, 8.761], [7.013, 1.114, 9.977], [9.465, 2.589, 8.214], [0.504, 2.255, 7.75], [7.572, 1.161, 15.166], [0.401, 7.916, 10.737], [0.215, 10.23, 7.707], [7.794, 9.507, 11.307], [9.564, 5.928, 6.026], [5.196, 9.92, 10.837], [0.152, 10.073, 6.072], [1.094, 1.846, 12.358], [7.634, 3.728, 10.877], [8.408, 1.641, 5.777], [4.251, 2.934, 7.221], [5.741, 6.997, 7.448], [7.494, 6.049, 13.072], [5.97, 5.375, 7.369], [7.142, 5.053, 6.305], [5.914, 5.864, 11.086], [5.689, 0.572, 6.039], [8.088, 7.968, 6.903], [10.138, 7.206, 8.337], [1.2, 0.594, 11.297], [2.69, 6.843, 11.158], [6.306, 4.486, 10.363], [8.391, 1.663, 7.412], [3.823, 2.854, 10.373], [6.766, 9.087, 8.888], [2.854, 0.858, 6.085], [1.548, 0.157, 5.412], [4.211, 0.313, 5.369], [1.478, 1.217, 9.848], [10.28, 6.689, 9.885], [5.104, 3.807, 16.167], [5.267, 3.362, 10.783], [1.735, 8.057, 13.195], [2.816, 4.037, 10.772], [4.683, 4.481, 6.922], [8.964, 5.801, 12.443], [5.918, 6.117, 12.684], [5.119, 4.969, 13.495], [9.352, 2.276, 9.772], [3.076, 2.492, 6.16], [8.033, 2.178, 10.704], [0.831, 5.452, 9.977], [6.43, 4.784, 8.804], [9.02, 6.224, 10.848], [9.149, 4.119, 7.817], [10.106, 4.184, 16.434], [2.651, 0.53, 7.695], [5.241, 7.544, 13.008], [9.586, 7.378, 6.803], [9.504, 0.503, 5.378], [8.792, 3.213, 5.378], [6.974, 1.133, 5.188], [3.693, 1.512, 11.308], [6.045, 9.573, 6.533], [4.599, 0.348, 12.043], [5.433, 1.809, 7.075], [8.686, 4.574, 6.323], [10.244, 10.399, 11.163], [8.912, 10.429, 12.024], [1.978, 5.34, 11.132], [1.196, 0.878, 8.329], [5.87, 0.84, 12.946], [10.424, 8.464, 5.906], [8.012, 10.269, 19.5], [4.901, 7.737, 20.041], [1.382, 2.471, 20.029], [4.68, 6.412, 17.953], [10.146, 1.169, 21.927], [1.458, 6.59, 18.149], [1.494, 5.063, 19.395], [5.342, 6.484, 15.837], [3.19, 3.723, 19.638], [10.091, 3.501, 19.609], [9.932, 9.236, 19.58], [6.59, 8.846, 19.602], [6.646, 4.948, 23.316], [6.795, 2.366, 17.841], [4.898, 8.9, 23.68], [4.436, 5.164, 19.378], [4.898, 7.532, 22.21], [2.692, 0.23, 18.838], [3.142, 3.697, 21.73], [6.646, 6.416, 21.921], [10.15, 3.697, 21.733], [10.146, 4.946, 23.319], [3.144, 1.168, 21.925], [6.619, 1.501, 19.573], [4.893, 3.651, 23.68], [1.399, 8.896, 23.682], [9.85, 6.826, 13.399], [10.145, 6.416, 21.926], [9.764, 9.952, 16.005], [1.398, 3.65, 23.692], [1.395, 0.839, 23.742], [8.396, 0.843, 23.741], [6.741, 5.357, 17.888], [8.393, 6.094, 23.739], [6.653, 3.695, 21.733], [4.897, 0.841, 23.734], [0.63, 7.393, 15.565], [4.897, 2.282, 22.209], [6.654, 8.945, 21.727], [9.359, 8.266, 14.997], [1.396, 7.531, 22.207], [1.395, 6.093, 23.74], [8.397, 7.533, 22.208], [3.453, 2.238, 16.073], [8.466, 2.379, 20.104], [10.136, 7.868, 18.148], [0.05, 3.057, 17.552], [1.424, 8.091, 19.97], [10.146, 10.193, 23.313], [3.8, 8.266, 14.075], [4.892, 2.438, 20.125], [9.303, 9.997, 13.544], [3.148, 6.417, 21.925], [6.649, 10.197, 23.312], [10.148, 8.946, 21.726], [5.315, 10.345, 19.458], [8.558, 6.47, 18.194], [8.32, 7.683, 19.948], [1.396, 2.284, 22.216], [8.398, 2.286, 22.214], [3.145, 10.193, 23.312], [8.401, 3.651, 23.691], [0.06, 0.352, 18.742], [9.028, 5.094, 19.441], [3.145, 4.946, 23.317], [6.65, 1.168, 21.922], [8.171, 7.103, 16.124], [4.898, 6.093, 23.742], [8.4, 8.9, 23.683], [3.305, 9.105, 19.633], [3.146, 8.945, 21.725], [8.511, 4.037, 16.132], [6.451, 7.877, 15.925], [10.295, 5.596, 17.236], [6.085, 0.181, 14.672], [0.455, 4.533, 15.025], [5.008, 9.018, 15.476], [3.016, 5.637, 17.044], [3.012, 2.753, 17.912], [2.146, 9.728, 11.287], [6.395, 7.997, 17.747], [8.46, 1.494, 12.108], [3.185, 7.868, 18.076], [1.865, 1.099, 16.343], [6.825, 3.852, 16.888], [0.381, 3.308, 13.368], [2.975, 3.59, 14.698], [2.972, 6.418, 14.511], [7.315, 8.988, 14.81], [1.137, 6.316, 14.248], [10.15, 2.148, 14.61], [4.946, 1.058, 15.671], [1.395, 5.039, 12.635], [4.124, 4.969, 15.028], [9.234, 0.73, 14.971], [1.482, 1.325, 18.119]]}, "run_times": ["melt and quench of 2 cells with the learned potential PET-MAD, 64 runs (168 atoms): 2,078 to 5,121 s each on 4 vCPUs (AMD EPYC, Intel Xeon).", "r²SCAN relaxation, 128 runs (168 atoms): 101 to 669 s each on 16 vCPUs (AMD EPYC, Intel Xeon).", "HSE06 single point, 4 runs (168 atoms): 376 to 597 s each on 16 vCPUs (AMD EPYC)."]}